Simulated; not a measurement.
{"formula": "BaBSe3", "space_group": "C2/m", "property": "electric field gradients and quadrupole couplings", "method": {"name": "r²SCAN+rVV10", "program": "dft", "known_error": "In our tests on 74 crystals, 83 quadrupole couplings of various elements lay typically 10% from the measured ones, and within 25% four times in five, though small ones can be far off."}, "notes": ["The gradients are for atoms at rest. Vzz is the tensor's principal value of largest size. A coupling is the size of eQVzz/h, for the isotope's tabulated quadrupole moment Q (Stone, IAEA, INDC(NDS)-0833, 2021). A site's number counts its element's sites in the structure's order."], "caution": "Some of these results are doubtful; see the notes after them.", "structure": {"cell": {"a": 12.377, "b": 5.976, "c": 8.582, "beta": 115.36}, "sites": [["Ba", "4i", 0.2002, 0, 0.2211], ["B", "4i", 0.1211, 0, 0.7381], ["Se", "4i", 0.2252, 0, 0.6281], ["Se", "8j", 0.0613, 0.2515, 0.8277]], "relaxed_in": "r²SCAN+rVV10", "starting_structure": "a calculated one from the Alexandria database"}, "values": {"sites": {"Ba": {"Vzz_1e21_V_per_m2": -7.19, "asymmetry": 0.48, "isotope": "137Ba", "quadrupole_coupling_size_MHz": 41.1, "highest_NQR_line_MHz": 21.3}, "B": {"Vzz_1e21_V_per_m2": 2.11, "asymmetry": 0.51, "Vzz_axis": "at 86° to its shortest bond (to Se)", "isotope": "11B", "quadrupole_coupling_size_MHz": 2.07, "highest_NQR_line_MHz": 1.08}, "Se1": {"Vzz_1e21_V_per_m2": 21.4, "asymmetry": 0.79}, "Se2": {"Vzz_1e21_V_per_m2": 32.3, "asymmetry": 0.54}}}, "ground_state": {"method": "r²SCAN+rVV10", "program": "dft", "energy_above_hull_meV_per_atom": 108, "magnetic_order": "none"}, "notes_on_the_results": {"notes": ["By Löwdin's projections, B's p orbital along the axis of Vzz holds 0.63 electrons, and the two across it 0.84 each on average. These counts move charge from anions to cations, so they compare only between sites with like neighbours, and to about 0.03 electron. In our tests such counts followed large changes of a gradient, but not always those of about 10%.", "At Ba, Se1 and Se2, a coarser mesh of k-points may change the gradient by up to a quarter, or by 0.04 × 10²¹ V/m² where it is small."]}, "run_times": {"this_property": ["r²SCAN+rVV10 single point with electric field gradients, 2 runs (10 atoms): 29 s (720 k-points) and 39 s (1,512 k-points) on 16 vCPUs (AMD EPYC).", "r²SCAN+rVV10 single point (10 atoms, 384 k-points): 20 s on 16 vCPUs (AMD EPYC).", "Together these used 23 vCPU-minutes."]}}